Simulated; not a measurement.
{"formula": "Zn2TeSe", "space_group": "P3m1", "property": "point defect", "of": {"defect": "Te vacancy"}, "method": {"name": "r²SCAN+rVV10 supercell at one k-point, searched from several starting structures in PBEsol, corrected for its size, and set against HSE06's band edges", "program": "VASP 6.6.1, with our DFT code for the band edges and the permittivity, and pydefect 0.10.1 for the correction", "known_error": "Seven anion vacancies' levels were 0.6 eV from measured ones on average; formation energies were 0.5 eV off for Schottky and Frenkel pairs, nearly all in halides, and a like calculation of neutral oxygen vacancies was 0.8 eV off."}, "notes": ["Charges from +2 to −4 were calculated, in a supercell of 48 atoms whose images lie 10.7 Å apart. There, at one mean-value k-point, away from Γ, VASP relaxed 22 defect structures with PBEsol, and then, with r²SCAN+rVV10, the best at each charge that the defect held. A relaxation stops, often at its first step in the second functional, once it is predicted to gain under 4 meV more in the first or 8 meV in the second, and that gain is counted. One that runs out of steps may have up to 50 meV left. The size correction (after Kumagai and Oba) uses a static permittivity of 9.7 to 10.1 by axis.", "Only the nearest neighbours are listed, so longer bonds may be left out.", "The remaining notes are on the crystal's structure and ground state.", "Without spin–orbit coupling, a narrow gap in r²SCAN+rVV10 of a compound of Sb, Te, Hg or Tl can be too wide as well as too narrow.", "With spin–orbit coupling a gap in r²SCAN+rVV10 is usually too narrow, so it needn't be nearer the real one than the gap without."], "caution": "Some of these results are doubtful; see the notes after them.", "structure": {"cell": {"a": 4.139, "c": 6.809}, "sites": [["Zn", "1a", 0, 0, 0], ["Zn", "1b", "1/3", "2/3", 0.4679], ["Te", "1a", 0, 0, 0.613], ["Se", "1b", "1/3", "2/3", 0.1092]], "relaxed_in": "r²SCAN+rVV10", "starting_structure": "a calculated one from the Alexandria database"}, "values": {"host_band_gap_eV": 1.5, "stable_charges": [2, 0], "further_charges_may_be_stable": true, "transition_levels": [{"charges": "+2/0", "above_valence_band_eV": 0.4, "below_conduction_band_eV": 1.1}], "formation_energy_with_fermi_level_at_valence_band_top_eV": {"+2": 0.87, "0": 1.68, "-1": 3.44, "-2": 4.72}, "formation_energy_with_fermi_level_in_mid_gap_eV": 1.68, "growth_for_these_energies": {"favours_the_defect": "most", "chemical_potentials_from_elements_at_0_K_eV": {"Te": -1.07}, "in_equilibrium_with": ["the phases into which the crystal would decompose, in its place", "elemental Zn", "solid ZnTe from the Materials Project"]}, "opposite_growth": {"chemical_potentials_from_elements_at_0_K_eV": {"Te": 0.0}, "in_equilibrium_with": ["the phases into which the crystal would decompose, in its place", "elemental Te"], "adds_to_formation_energy_eV": 1.07}}, "ground_state": {"method": "r²SCAN+rVV10", "program": "our DFT code", "energy_above_hull_meV_per_atom": 36, "magnetic_order": "none"}, "notes_on_the_results": {"notes": ["Aligned by the mean electrostatic potential, HSE06's valence-band top lies 0.26 eV below r²SCAN+rVV10's, and its conduction-band bottom 0.26 eV above r²SCAN+rVV10's, whose gap is 0.99 eV with the supercell's settings. These values leave out spin–orbit coupling, which narrows the ground state's gap by 0.26 eV. Unless it is said below, a deep level stays put while those edges move, so its depth changes by that edge's shift.", "The level (+2/0) takes more than one electron at once, and there the charge +1 lies at most 0.40 eV higher (which is what a free hole adds to the charge of 0), so the size of any negative U isn't known. No negative state was found to be stable in the gap (though the crossing (0/−2) lies only 0.02 eV inside the conduction band).", "At a charge of +2, its 4 nearest Zn (at first 2.59 to 2.63 Å away) move about 0.5 Å outwards. At a charge of 0, its 4 nearest Zn (at first 2.59 to 2.63 Å away) move by up to 0.7 Å outwards and 0.7 Å inwards.", "At a charge of −2 it or the atoms near it can rearrange, but the best such structure that was found misses being stable by 0.05 eV where it comes nearest: one Zn atom nearby moves 1.8 Å towards the site, and then has 3 Zn at 2.41 to 2.77 Å.", "These energies put the crystal 36 meV per atom above its competing phases of other formulas, so it is taken as level with them, which narrows the chemical potentials' range or fixes them.", "These numbers aren't settled, and are only for information. With the Fermi level at the valence-band top, the formation energy came out at 10.21 eV at a charge of −4.", "With the Fermi level at the valence-band top, the formation energy is 7.67 eV at a charge of −3. By these runs that charge is never stable, and in a larger cell the defect may not keep it.", "The remaining notes are on the crystal's structure and ground state.", "Another structure of this formula, one from Alexandria in space group I-42d, lies 22 meV per atom below the crystal."]}, "run_times": {"this_property": ["Our DFT code, r²SCAN single point, 2 runs (4 atoms): 5 s (144 k-points) and 7 s (450 k-points) on 4 vCPUs (AMD EPYC).", "Our DFT code, r²SCAN single point with band energies, 2 runs (4 atoms, 144 k-points): 5 s (bands at 4 k-points) and 9 s (bands at 82 k-points) on 4 vCPUs (AMD EPYC).", "Our DFT code, HSE06 single point (4 atoms, 196 k-points): 19 s on 16 vCPUs (AMD EPYC).", "Our DFT code, r²SCAN single point with band energies (4 atoms, 240 k-points, bands at 4 k-points): 5 s on 4 vCPUs (AMD EPYC).", "Our DFT code, r²SCAN DFPT Γ-point phonons, permittivity and Born charges with their ground state (4 atoms, 288 k-points, 972-point k-mesh for the density and further k-points of its own for the field's response): 25 s on 16 vCPUs (AMD EPYC).", "pydefect, finite-size charge corrections, 23 runs: 2 s each on 4 vCPUs (AMD EPYC), summing to 46 s.", "Its runs, timed or not, include those on the perfect crystal, and any on an element, but not those behind its hull of competing phases."]}}